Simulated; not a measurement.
{"formula": "MgZrZnIn", "space_group": "Pmmm", "property": "orbital make-up of the electronic states", "method": {"name": "r²SCAN, with Löwdin's projections of the states", "program": "our DFT code", "known_error": "In our tests on 61 crystals, our DFT code and VASP agreed within 0.05 eV on a centre and 1 point on a share nine times in ten, but another choice of orbitals often changes a share by 10 to 60% of itself, and typically moves a centre by 0.1 eV, or by 0.3 for an early metal's d and 0.7 for a metal's p."}, "notes": ["Our DFT code projects the states on free atoms' orbitals, made orthogonal by Löwdin's method, and our own script averages over energy, so counts and shares are approximate.", "A shell's centre is the mean energy of the middle 80% of its filled states, over all its element's atoms, and its marks are the means around their 10% and 90% points. Its count includes its share of the bonds, so a formally empty shell has one too.", "In our tests against measurement (in arXiv:1505.05245 and arXiv:2007.11150), r²SCAN put the d states of Zn and Cd 1.6 to 3.2 eV too high.", "Energies are from the Fermi level, and states are counted down to −17 eV. A shell may have gaps between its marks, so its centre is a mean and needn't be a level. Weight in a distant band can pull a mark far out, and the centre too.", "Densities of states are of both spins, and are converged to about 5%, except beside narrow peaks and in dips. Those at the Fermi level are averaged over about 0.1 eV, so beside a steep edge they take in its tail.", "The rest of the states lies in shells that aren't named, such as most elements' outer s, or in no orbital, as between the atoms. Most metals' empty p shells aren't projected on, so their neighbours' counts and shares take in part of that weight.", "These states are calculated without spin–orbit coupling, which would split In 5p."], "structure": {"cell": {"a": 4.175, "b": 4.326, "c": 4.336}, "sites": [["Mg", "1a", 0, 0, 0], ["Zr", "1g", 0, 0.5, 0.5], ["Zn", "1f", 0.5, 0.5, 0], ["In", "1d", 0.5, 0, 0.5]], "relaxed_in": "r²SCAN", "starting_structure": "a calculated one from the Alexandria database"}, "values": {"filled_shells": {"Zr 4d": {"electrons_per_atom": 3.6, "centre_eV": -1.55, "lower_mark_eV": -4.6, "upper_mark_eV": -0.3}, "Zn 3d": {"electrons_per_atom": 10.0, "centre_eV": -7.15, "lower_mark_eV": -7.3, "upper_mark_eV": -7.0}, "In 5s": {"electrons_per_atom": 1.4, "centre_eV": -5.97, "lower_mark_eV": -8.0, "upper_mark_eV": -3.0}, "In 5p": {"electrons_per_atom": 2.9, "centre_eV": -2.63, "lower_mark_eV": -5.9, "upper_mark_eV": -0.8}}, "states_at_the_fermi_level_per_eV_per_atom": 0.35, "mean_states_per_eV_per_atom_in_ranges_from_the_fermi_level": {"−1.5 to 0 eV": 0.62, "−0.3 to 0 eV": 0.37, "0 to 0.3 eV": 0.35, "0 to 1.5 eV": 0.32}, "shares_at_the_fermi_level_percent": {"Zr 4d": 72, "In 5p": 12, "Zn 3d": 1, "the rest": 16}, "states_at_the_fermi_level_per_eV_per_atom_of_its_element": {"Zr 4d": 1.0, "Zn 3d": 0.009, "In 5s": 0.004, "In 5p": 0.16}}, "ground_state": {"method": "r²SCAN", "program": "our DFT code", "energy_above_hull_meV_per_atom": 24, "magnetic_order": "none"}, "notes_on_the_results": {"notes": ["Within 1.5 eV of the Fermi level the density of states, per eV and atom and averaged over about 0.1 eV, is highest (0.76) at −0.85 eV. It stays above half of that from −2.33 to −0.18 eV, which reaches beyond those 1.5 eV. Within 1.5 eV of the Fermi level it is lowest (0.21) at +1.00 eV."]}, "run_times": {"this_property": ["Our DFT code, r²SCAN single point with density of states (4 atoms, 576 k-points, 3,600-point k-mesh for the density of states): 38 s on 4 vCPUs (AMD EPYC)."]}}